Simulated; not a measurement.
{"property": "capture of carriers at a defect's level", "host": "β-Si₃N₄", "formula": "Si3N4", "space_group": "P6_3/m", "defect": "C on a site of Si next to a vacancy of Si", "symbol": "C_Si–v_Si", "level": "(0/-1)", "method": "Every value is calculated by DFT, and not measured, in our plane-wave PAW DFT code. Each is under its method's name: the screened hybrid HSE06; DD-r²SCAN, which is r²SCAN with a share of 1/ε∞ = 0.248 of unscreened exact exchange; the middle-range hybrid HISS; or plain r²SCAN, whose gap is too narrow. The cell has 168 sites, on r²SCAN's lattice, with one mean-value k-point and smooth cutoffs centred on 480 eV (HSE06 and HISS) and 510 eV (DD-r²SCAN and r²SCAN). Each charge's start came from a search of many sites, shapes and spins in r²SCAN and HSE06, on an earlier build. HSE06 relaxed those starts. To find two states that a downhill path joins, one charge's structure is then given the other charge and relaxed. Each method relaxed both states at those spins, and followed each along the line through the minima, with closed shells kept unpolarised. Lower electronic states were searched for at both minima's structures, and not at the other points. The points take a looser SCF tolerance than the default, which moved a test's energy by under 0.2 meV. Where the carrier leaves its orbital on the defect, the difference of the two curves is extended as a straight line. Levels have Kumagai and Oba's correction (Phys. Rev. B 89, 195205), and count from that method's own band edges. The ions beyond the cell are added, as a second vibration that a point charge displaces, to the relaxation energies, Huang–Rhys factors, light, barriers and cross-sections. Cross-sections follow Alkauskas, Yan and Van de Walle (Phys. Rev. B 90, 075202), on each method's anharmonic curves. All take HSE06's electron–phonon coupling with the bands within 26 meV of the edge, uncorrected for the cell's charge, and a point charge's Sommerfeld factor at HSE06's harmonic mean mass. That analysis is by our own code. There is no spin–orbit coupling, dispersion term, vibrational entropy or narrowing of the gap by vibrations.", "lab_check": {"result": "This kind missed most of the marks that were set before it was compared with measurements. Only its levels passed. The figures are HSE06's, mostly for Si, Ge and GaN, and no gate oxide or silicon nitride was checked.", "levels": "Passed in HSE06 and DD-r²SCAN, and missed in the other two. 55 of 57 were found, and missed by 0.13 eV on average (10% of the gap), and by up to 0.67. DD-r²SCAN's missed by 0.13, HISS's by 0.18 and r²SCAN's by 0.28. Differences within a host missed by 0.14 eV, which is 90% of their mean size, though those over 0.2 eV had the right sign in 93% of pairs. The only three in oxides (Ga₂O₃ and ZnO) were all about 0.4 eV too shallow (34 to 71% of their depth). HSE06's gaps of GaN and AlN are 8% too narrow, and the other hybrids' 5 to 16% too wide. Oxides' gaps may be further off.", "relaxation_energies": "Missed. 20 were too large by 0.17 eV on average (53% of the measured mean), as an offset and not a factor, and the other hybrids' were larger still. In GaN about 0.07 eV of that comes from how the measured ones are defined. Changes within a host were good to 28%, and those over 0.1 eV had the right sign in 96% of pairs. Ten phonon energies were 37% too low, largely as they leave out the ions beyond the cell.", "light": "Missed. All 16 energies were too low, by 0.45 eV on average (17%; DD-r²SCAN's missed by 12% and HISS's by 11%) and by up to 1.3 in ZnO, though changes over 0.2 eV within a host all had the right sign. Ten widths in GaN were within 11% on average, but their order was unreliable.", "cross_sections": "Missed badly. 30 of 44 got a value. The 16 that release under three times their relaxation energy were off by a median factor of 10, and by up to 10⁵. The other 14 were off by a median factor of about 6,000, and by up to 10¹⁰ or more, nearly all too low, as were all 7 at attractive centres.", "barriers": "Missed. The cross-sections' own had a value for only 11, which missed by 0.02 eV on average, or as much as their size. Of the 16 classical barriers on the curves, 8 were under 0.1 eV, and the rest were 0.12 to 2.3 eV. So a high barrier or a small cross-section here doesn't show that the real capture is slow."}, "known_error": "A random sample, of 69 levels of 25 defects, was repeated in HSE06 in a cell about twice as large, at one k-point. In gaps over 2 eV the levels moved by 0.3% of the gap on average, the relaxation energies by 1.5% of their mean and the barriers by 5% of theirs. In narrower gaps those were 1.3%, 7% and 27%, the last mostly in a few cases. Cross-sections typically moved under twofold, but at worst by over 10⁵ (in Ge). By the later, fuller set of those repeats, about one in nine distances between the minima, and one in seven Huang–Rhys factors, moved by 10% or more. Searching 26 crossings in all coordinates changed their barriers by about 20% of their mean, and lowered 5 by over 0.1 eV. In a small cell, VASP's HSE06 repeated 172 sums of the two relaxation energies to 0.3% of their mean in the wider gaps, and to 0.5% in the narrower. In one more it ended in another electronic state, and was 55% higher. A barrier that rests on an extended curve is rough. Searching 61 defects again, with three times the random moves, found a lower state at 7 of their 183 stable charges (4%).", "definitions": "Q is the mass-weighted distance along the straight line from the higher charge's minimum (x = 0) to the lower's (x = 1). A charge's relaxation energy is its energy at the other's structure above its own minimum. Its phonon energy is from the cell's curvature along Q about that minimum, and its Huang–Rhys factor counts the phonons in its relaxation. A barrier on the curves is the least classical energy at which the two states meet, with the carrier at its band's edge. Tunnelling or a crossing off the line can make a real activation energy far lower, and a repulsive centre's field adds to it. Marcus's is (released − λ)²/4λ, for the mean relaxation energy λ, where the two are within twofold. A capture is inverted if it releases more than the final charge's relaxation energy. Light's energies are vertical ones, between the level and that band's edge. They're given where they lie in the gap and both charges keep the carrier on the defect, and don't show that it glows. A width is at half height, for a Gaussian. It takes one vibration along the line for all those in the cell, and so is narrower than they would give wherever soft and stiff ones both take part. A cross-section is for direct capture by many phonons alone, into one final structure, and is the coefficient over √(3kT/m), with the density-of-states mass. It leaves out capture through excited or hydrogen-like states, other vibrations, Auger capture and light, so a real one can be far larger. The carrier is taken to be in its band, though many oxides trap holes by themselves. A host's atom between the sites, with an empty site beside it, has sometimes just swung aside by about 1 Å, with its bonds whole. A small v is a vacancy.", "notes_with_values_in_HSE06_unless_they_name_another_method": ["Some of these results are doubtful; see the notes after them."], "band_gap_eV": {"HSE06": 5.77, "DD-r²SCAN": 6.95, "HISS": 6.62, "r²SCAN": 4.99}, "level_above_valence_band_eV": {"HSE06": 1.21, "DD-r²SCAN": 1.83, "HISS": 1.75, "r²SCAN": 0.66}, "distance_between_the_minima_u½Å": {"HSE06": 0.95, "DD-r²SCAN": 0.95, "HISS": 0.96, "r²SCAN": 0.85}, "longest_move_of_an_atom_Å": {"HSE06": 0.1, "DD-r²SCAN": 0.1, "HISS": 0.11, "r²SCAN": 0.09}, "part_of_each_relaxation_energy_from_ions_beyond_the_cell_eV": 0.21, "states": [{"charge": 0, "net_spin_μB": 2, "structure_in_HSE06": "One Si lies between the sites, with 4 N at 1.72 to 1.82 Å. One C lies 0.78 Å from a 4-fold site of Si, with 3 N at 1.28 to 1.43 Å. A 4-fold site of Si is empty, 1.03 Å from the Si and 4.70 Å from the C. A 4-fold site of Si is empty, 2.23 Å from the Si and 3.08 Å from the C. The two empty sites are 3.00 Å apart. Those two atoms are 4.01 Å apart. Of the host's other atoms, these have drawn together: N–N from 2.91 to 1.37 Å.", "relaxation_is_a_rough_one_from_an_extended_curve_in": "r²SCAN", "relaxation_energy_eV": {"HSE06": 0.76, "DD-r²SCAN": 0.9, "HISS": 0.96, "r²SCAN": 0.52}, "phonon_energy_meV": {"HSE06": 75, "DD-r²SCAN": 78, "HISS": 80, "r²SCAN": 64}, "Huang_Rhys_factor": {"HSE06": 9.1, "DD-r²SCAN": 10.0, "HISS": 11.0, "r²SCAN": 6.5}}, {"charge": -1, "net_spin_μB": 1, "structure_in_HSE06": "One Si lies between the sites, with 4 N at 1.73 to 1.82 Å. One C lies 0.78 Å from a 4-fold site of Si, with 3 N at 1.27 to 1.44 Å. A 4-fold site of Si is empty, 1.04 Å from the Si and 4.71 Å from the C. A 4-fold site of Si is empty, 2.22 Å from the Si and 3.08 Å from the C. The two empty sites are 3.00 Å apart. Those two atoms are 4.00 Å apart. Of the host's other atoms, these have drawn together: N–N from 2.91 to 1.37 Å.", "relaxation_energy_eV": {"HSE06": 0.91, "DD-r²SCAN": 0.96, "HISS": 1.0, "r²SCAN": 0.75}, "phonon_energy_meV": {"HSE06": 84, "DD-r²SCAN": 87, "HISS": 88, "r²SCAN": 83}, "Huang_Rhys_factor": {"HSE06": 9.9, "DD-r²SCAN": 10.0, "HISS": 11.0, "r²SCAN": 8.1}}], "electron_capture": {"reaction": "C_Si–v_Si(0) + e⁻ → C_Si–v_Si(-1)", "centre": "neutral", "energy_released_eV": {"HSE06": 4.55, "DD-r²SCAN": 5.13, "HISS": 4.88, "r²SCAN": 4.33}, "barrier_rests_on_an_extended_curve_in": "HSE06, DD-r²SCAN, HISS and r²SCAN", "barrier_on_the_curves_eV": {"HSE06": "over 2.5", "DD-r²SCAN": "over 2.5", "HISS": "over 2.5", "r²SCAN": "over 2.5"}, "Marcus's_barrier_eV": {"HSE06": "over 2.5", "DD-r²SCAN": "over 2.5", "HISS": "over 2.5", "r²SCAN": "over 2.5"}, "emitted_light_eV": {"HSE06": 3.65, "DD-r²SCAN": 4.16, "HISS": 3.88, "r²SCAN": 3.58}, "its_width_at_0_K_eV": {"HSE06": 0.68, "DD-r²SCAN": 0.7, "HISS": 0.71, "r²SCAN": 0.64}, "absorbed_light_that_frees_the_carrier_eV": {"HSE06": 5.32, "DD-r²SCAN": 6.03, "HISS": 5.83}, "doubts_on_the_cross_section": "In HSE06 the capture releases over three times its relaxation energy, where one vibration gives far too little, and other routes usually take over.", "direct_multiphonon_cross_section_at_300_K_cm²": {"HSE06": "under 1e-24", "DD-r²SCAN": "under 1e-24", "HISS": "under 1e-24", "r²SCAN": "under 1e-24"}, "in_HSE06": {"coupling_eV_per_u½Å": 0.007, "coupling_taken_at": "C_Si–v_Si(0)", "Sommerfeld_factor_at_300_K": 1.0}}, "hole_capture": {"reaction": "C_Si–v_Si(-1) + h⁺ → C_Si–v_Si(0)", "centre": "attractive", "energy_released_eV": {"HSE06": 1.21, "DD-r²SCAN": 1.83, "HISS": 1.75, "r²SCAN": 0.66}, "barrier_rests_on_an_extended_curve_in": "HSE06, DD-r²SCAN, HISS and r²SCAN", "barrier_on_the_curves_eV": {"HSE06": 0.06, "r²SCAN": 0.01}, "Marcus's_barrier_eV": {"HSE06": 0.04, "DD-r²SCAN": 0.21, "HISS": 0.15, "r²SCAN": 0.0}, "emitted_light_eV": {"HSE06": 0.45, "DD-r²SCAN": 0.92, "HISS": 0.79}, "its_width_at_0_K_eV": {"DD-r²SCAN": 0.65}, "absorbed_light_that_frees_the_carrier_eV": {"HSE06": 2.12, "DD-r²SCAN": 2.79, "HISS": 2.75, "r²SCAN": 1.41}, "doubts_on_the_cross_section": "A value over 4.2e-14 cm² passes what s-wave scattering allows at 300 K, so it only shows that the capture is very fast.", "direct_multiphonon_cross_section_at_300_K_cm²": {"HSE06": 1.3e-13, "DD-r²SCAN": 7.8e-15, "HISS": 2.4e-14, "r²SCAN": 2.7e-13}, "its_range_among_the_hybrids_in_decades": 1.2, "in_HSE06": {"coupling_eV_per_u½Å": 0.088, "coupling_taken_at": "C_Si–v_Si(0)", "Sommerfeld_factor_at_300_K": 21.0, "coefficient_at_300_K_cm³_per_s": 1.5e-06, "cross_section_cm²": {"150 K": 2.6e-13, "450 K": 9.5e-14}, "its_activation_energy_near_300_K_eV": -0.02}}, "agreement_between_methods": {"the_level_lies": {"in the gap's lower half": "HSE06, DD-r²SCAN, HISS and r²SCAN"}, "the_lower_barrier_on_the_curves_is": {"the hole's": "HSE06, DD-r²SCAN, HISS and r²SCAN"}, "the_electron's_capture_is": {"inverted": "HSE06, DD-r²SCAN, HISS and r²SCAN"}, "the_hole's_capture_is": {"inverted": "HSE06, DD-r²SCAN, HISS and r²SCAN"}, "range_of_λ_among_the_hybrids_as_percent_of_its_mean": 16}, "atoms_in_HSE06": {"orbital_that_takes_the_carrier": "By Löwdin's projections at x = 0.5 and one k-point, which can make like atoms differ, it has 70% on N9 (mostly p), and 4% on the half of the atoms that is furthest from the defect.", "bonds_and_near_distances_that_change_most_Å_from_0_to_-1": ["N9–Si3 1.724 → 1.629", "N9–Si2 1.713 → 1.623", "Si2–N14 1.743 → 1.778", "Si2–N10 1.729 → 1.764", "Si3–N11 1.724 → 1.757", "Si3–N13 1.751 → 1.784", "N9–N7 3.061 → 3.085"], "columns": "atom | place at x = 0, in Å from the defect's middle | move to x = 1, in Å | moments at x = 0 and 1, in μB | Bader charges likewise", "nearest_atoms": ["Si1 | 0.11 -1.06 0.68 | -0.01 0.01 0.00 | 0.02 0.02 | 3.15 3.15", "C1 | -0.88 1.52 -2.22 | 0.00 0.00 0.00 | 0.00 0.00 | 1.54 1.54", "N1 | -0.65 2.11 -1.11 | -0.01 0.00 0.00 | 0.00 0.00 | -1.73 -1.73", "N2 | -1.57 0.28 -2.22 | 0.00 0.00 0.00 | 0.00 0.00 | -1.90 -1.90", "N3 | -0.50 2.07 -3.49 | 0.00 0.00 0.00 | 0.00 0.00 | -1.90 -1.90", "N4 | -0.01 -2.09 -0.69 | 0.00 0.00 0.00 | 0.00 0.00 | -2.39 -2.39", "N5 | 0.06 -1.97 2.18 | 0.00 0.00 0.00 | 0.00 0.00 | -2.37 -2.38", "N6 | 2.61 -2.28 0.75 | 0.00 -0.01 0.00 | 0.05 0.04 | -2.27 -2.28", "N7 | -1.42 -0.17 0.76 | -0.01 -0.02 -0.01 | 0.02 0.01 | -2.35 -2.36", "N8 | 1.39 0.03 -0.02 | 0.00 0.00 0.00 | 0.41 0.42 | -1.21 -1.20", "N9 | -0.15 2.15 2.30 | 0.02 0.00 0.00 | 0.71 0.00 | -1.67 -2.31", "Si2 | -0.20 1.15 3.69 | 0.00 0.05 -0.08 | 0.05 0.00 | 3.19 3.18", "Si3 | -0.40 3.86 2.22 | 0.00 -0.10 0.00 | 0.05 0.00 | 3.18 3.18", "N10 | -1.60 0.14 3.67 | 0.01 -0.03 0.01 | 0.02 0.00 | -2.38 -2.40", "N11 | 1.19 4.51 2.22 | -0.01 0.02 -0.01 | 0.02 0.00 | -2.39 -2.40", "N12 | 2.57 2.52 3.67 | 0.06 0.00 0.01 | 0.03 0.00 | -2.38 -2.40", "N13 | -1.25 4.30 3.68 | 0.01 0.02 0.00 | 0.01 0.00 | -2.39 -2.39", "N14 | -0.23 2.08 5.16 | -0.01 0.00 -0.01 | 0.00 0.00 | -2.40 -2.40"]}, "curves_in_HSE06": {"columns": "x | Q in u½Å | the cell's energy in eV above its own minimum, of C_Si–v_Si(0) | of C_Si–v_Si(-1). Brackets mark a point that the curve leaves out, as one charge's electrons are changing their state there or before it, and a dash one that wasn't obtained.", "points": ["-2.19 | -2.08 | 2.581 | –", "-1.58 | -1.50 | 1.385 | –", "-1.01 | -0.96 | 0.589 | (2.254)", "-0.48 | -0.46 | 0.136 | 1.465", "0.00 | 0.00 | 0.000 | 0.699", "0.25 | 0.24 | 0.038 | 0.402", "0.50 | 0.48 | 0.151 | 0.182", "0.75 | 0.71 | 0.335 | 0.047", "1.00 | 0.95 | (0.557) | 0.000", "1.44 | 1.37 | (0.870) | 0.150", "1.87 | 1.78 | – | 0.614", "2.29 | 2.18 | – | 1.414", "2.73 | 2.59 | – | 2.617"]}, "host_crystal": {"primitive_cell_Å": ["0.0000 0.0000 -2.9061", "3.8027 -6.5865 0.0000", "-7.6055 0.0000 0.0000"], "supercell_matrix": [[0, 2, 1], [0, 1, -1], [-4, -1, 0]], "nearest_image_Å": 13.2, "means_over_directions_in_r²SCAN": {"optical_permittivity": 4.02, "static_permittivity": 7.75, "mean_longitudinal_optical_phonon_meV": 130}, "masses_of_one_band_and_valley_in_HSE06": {"electron": {"density_of_states": 0.71, "harmonic_mean": 0.47}, "hole": {"density_of_states": 1.0, "harmonic_mean": 0.96}}}, "notes_on_the_results": {"notes_with_values_in_HSE06_unless_they_name_another_method": ["This C_Si–v_Si(0) lies 0.35 eV above the lowest that was found at that charge, and so is metastable. The level between the two charges' lowest states is at 1.56 eV from the valence band's edge.", "In HSE06 the carrier changes its orbital on the defect between the minima. The curves keep to one orbital, so barriers beyond that change are less sure."]}, "run_times": ["HSE06 relaxation and search for lower electronic states in our DFT code, 4 runs (167 atoms): 23 to 42 s each on one H100.", "HSE06 in our DFT code: both charges' relaxations, the points of both curves, and the searches for lower electronic states (167 atoms): 208 s on one H100.", "HSE06 relaxation of the perfect supercell, and band edges in the primitive cell, in our DFT code (168 atoms): 27 s on one H200.", "HSE06 electron–phonon couplings with the band edges in our DFT code (167 atoms): 138 s on one H100.", "DD-r²SCAN in our DFT code: both charges' relaxations, the points of both curves, and the searches for lower electronic states (167 atoms): 231 s on one H100.", "DD-r²SCAN relaxation of the perfect supercell, and band edges in the primitive cell, in our DFT code (168 atoms): 17 s on one H200.", "HISS in our DFT code: both charges' relaxations, the points of both curves, and the searches for lower electronic states (167 atoms): 222 s on one H100.", "HISS relaxation of the perfect supercell, and band edges in the primitive cell, in our DFT code (168 atoms): 37 s on one H200.", "r²SCAN in our DFT code: both charges' relaxations, the points of both curves, and the searches for lower electronic states (167 atoms): 678 s on 32 vCPUs (Intel Xeon 6975P-C).", "r²SCAN relaxation of the perfect supercell, and band edges in the primitive cell, in our DFT code (168 atoms): 12 s on 32 vCPUs (AMD EPYC)."]}